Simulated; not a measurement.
{"formula": "GdRh2Si2", "space_group": "I4/mmm", "property": "sound speeds, the Debye temperature, and rough estimates of the thermal conductivity", "method": {"name": "Christoffel's equation for sound, starting from the crystal as relaxed in BLYP", "program": "dft", "run_in": "BLYP", "by_quantity": ["Debye temperature, longitudinal speed of sound, transverse speed of sound: BLYP, from the elastic constants"], "in_general": "The elastic constants, from strained cells in the ground state's own method, give the speeds and the Debye temperature. Cahill's model gives the conductivity of a glass, and Slack's formula a rough one for the crystal, with no scattering calculated and the anharmonicity guessed from Poisson's ratio. In our test on 51 measured crystals, with r²SCAN's elastic constants, Slack's was typically off by a factor of 2.6, either way. The ground state's own program gives the stresses. Our own scripts fit the elastic constants to them, and apply the published formulas."}, "values": {"longitudinal_sound_speed_of_a_polycrystal_in_km/s": 5.29, "shear_sound_speed_of_a_polycrystal_in_km/s": 3.02, "Debye_mean_of_the_sound_speeds_in_km/s": 3.35, "highest_sound_speed_in_any_direction_in_km/s": 5.6, "lowest_sound_speed_in_any_direction_in_km/s": 2.71, "acoustic_impedance_of_a_polycrystal_in_MRayl": 42.2, "Debye_temperature_from_the_elastic_constants_in_K": 384, "least_lattice_thermal_conductivity_at_300_K_by_Cahill's_model_in_W/(m_K)": 0.84, "lattice_thermal_conductivity_at_300_K_by_Slack's_formula_in_W/(m_K)": null}, "structure": {"cell": {"a": 4.147, "c": 10.164}, "sites": [["Gd", "2a", 0, 0, 0], ["Rh", "4d", 0, 0.5, 0.25], ["Si", "4e", 0, 0, 0.3762]], "relaxed_in": "BLYP", "starting_structure": "a calculated one from the Materials Project"}, "notes_on_the_results": {"notes": ["Sound, from the elastic constants by the DFT code's BLYP: in a polycrystal 5.29 km/s lengthwise and 3.02 in shear, from a bulk modulus of 126 GPa, a shear modulus of 72.7 GPa and a density of 7.97 g/cm³. Its acoustic impedance is 42.2 MRayl.", "The three waves' speeds in km/s are 5.14, 3.49 and 3.07 along a; 5.03, 3.07 and 3.07 along c. Over all directions they range from 2.71 to 5.60.", "Debye temperature: 384 K, from a mean speed of 3.35 km/s, which is over the single crystal's directions and weights the slowest waves most.", "Cahill's model gives 0.84 W/(m K) at 300 K for the conductivity that its lattice would have as a glass, which is roughly the least that it could have.", "In BLYP it is a metal, whose electrons carry and scatter heat, so Slack's estimate is left out."]}, "run_times": {"this_calculation": ["BLYP relaxation in a fixed cell for the elastic constants, 5 runs (10 atoms, 1,792 k-points, spin-polarised): from 29 s (2 steps) to 6.0 min (4 steps) on 16 vCPUs, summing to 14 min."]}}